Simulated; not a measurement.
{"formula": "BaMgZn2F8", "space_group": "P-1", "property": "Seebeck coefficient against doping and temperature", "of": {"carriers": "holes"}, "method": {"name": "Boltzmann equation at a constant relaxation time, on HSE06's bands with spin–orbit coupling, as our own script fitted them to its levels and r²SCAN's", "program": "The DFT code and BoltzTraP2 26.3.1", "known_error": "In our only tests with gaps over 1 eV in r²SCAN, on three oxides and TiCoSb, whose gaps reach 2.2 eV, it fell short of all 14 measured coefficients, typically by a third."}, "notes": ["BoltzTraP2 interpolated the bands from 423 k-points that symmetry leaves distinct, and misses further points near the edges by about 1 meV.", "Each mass is that of one parabolic band with as many holes and the same conductivity or Seebeck coefficient.", "While one sign of carrier conducts, the coefficient depends on how the relaxation time changes with energy, and not on its length. The second set of values has scattering in proportion to the density of states, which in doped crystals missed measurements by more, nearly always falling short, and sometimes had the wrong sign.", "Doping only moves the Fermi level in the static crystal's bands, which is crude at 10²¹ per cm³. Phonon drag and polarons are left out, and whether the crystal can be so doped or so heated isn't calculated.", "The remaining notes are on the crystal's structure and ground state.", "The gap of a halide in r²SCAN is typically 25 to 35% too narrow, by our tests."], "caution": "Some of these results are doubtful; see the notes after them.", "structure": {"cell": {"a": 4.52, "b": 4.879, "c": 7.727, "alpha": 94.3, "beta": 92.53, "gamma": 93.65}, "sites": [["Ba", "1a", 0, 0, 0], ["Mg", "1b", 0, 0, 0.5], ["Zn", "2i", 0.4742, 0.5419, 0.6881], ["F", "2i", 0.1463, 0.2304, 0.3188], ["F", "2i", 0.1914, 0.2309, 0.7086], ["F", "2i", 0.3257, 0.7304, 0.4844], ["F", "2i", 0.4443, 0.7246, 0.9149]], "relaxed_in": "r²SCAN", "starting_structure": "a calculated one from the Alexandria database"}, "values": {"net_doping_per_cm3": [1e+18, 1e+19, 1e+20, 1e+21], "seebeck_coefficient_microvolt_per_K": {"300 K": [722, 524, 329, 156], "600 K": [814, 615, 418, 224], "900 K": [847, 648, 450, 252]}, "seebeck_coefficient_with_scattering_by_density_of_states_microvolt_per_K": {"300 K": [631, 433, 240, 91], "600 K": [756, 558, 361, 182], "900 K": [819, 620, 423, 233]}, "seebeck_coefficient_by_axis_microvolt_per_K": {"best conducting": {"300 K": [733, 535, 341, 168], "600 K": [826, 627, 429, 235], "900 K": [855, 657, 458, 260]}, "second": {"300 K": [698, 500, 304, 122], "600 K": [774, 575, 377, 183], "900 K": [810, 612, 414, 216]}, "third": {"300 K": [676, 478, 282, 95], "600 K": [753, 555, 357, 164], "900 K": [804, 607, 409, 215]}}, "conductivity_over_relaxation_time_1e18_per_ohm_m_s": {"300 K": [0.0086, 0.086, 0.84, 7.4], "600 K": [0.0066, 0.066, 0.66, 6.2], "900 K": [0.0056, 0.056, 0.56, 5.4]}, "conductivity_over_relaxation_time_by_axis_1e18_per_ohm_m_s": {"best conducting": {"300 K": [0.018, 0.18, 1.8, 17], "600 K": [0.015, 0.15, 1.5, 15], "900 K": [0.014, 0.14, 1.4, 13]}, "second": {"300 K": [0.0069, 0.069, 0.67, 5.2], "600 K": [0.004, 0.04, 0.4, 3.4], "900 K": [0.0028, 0.028, 0.28, 2.6]}, "third": {"300 K": [0.00082, 0.0082, 0.078, 0.55], "600 K": [0.0004, 0.004, 0.039, 0.32], "900 K": [0.00026, 0.0026, 0.026, 0.23]}}, "fermi_level_below_the_valence_band_top_eV": {"300 K": [-0.15, -0.09, -0.03, 0.05], "600 K": [-0.37, -0.25, -0.13, 0.0], "900 K": [-0.6, -0.42, -0.24, -0.05]}, "conductivity_mass_in_electron_masses": {"300 K": [3.3, 3.3, 3.3, 3.8], "600 K": [4.3, 4.3, 4.3, 4.5], "900 K": [5.0, 5.1, 5.1, 5.3]}, "seebeck_mass_in_electron_masses": {"300 K": [5.9, 5.9, 6.0, 6.4], "600 K": [6.0, 6.0, 6.0, 5.9], "900 K": [5.1, 5.1, 5.1, 5.0]}, "highest_power_factor_over_relaxation_time_1e10_W_per_m_K2_s": {"300 K": 18, "600 K": 31, "900 K": 34}, "doping_at_that_power_factor_per_cm3": {"300 K": 1e+21, "600 K": 1e+21, "900 K": 1e+21}, "seebeck_coefficient_at_that_power_factor_microvolt_per_K": {"300 K": 156, "600 K": 224, "900 K": 252}, "gap_of_these_bands_eV": 6.8}, "ground_state": {"method": "r²SCAN", "program": "dft", "energy_above_hull_meV_per_atom": 97, "magnetic_order": "none"}, "notes_on_the_results": {"notes": ["The bands are r²SCAN's, corrected by a fit to HSE06's own levels at 50 k-points. Near the edges the fit misses a point that is left out of it by about 3 meV, on average.", "The bands have a gap of 6.80 eV, against a gap of 5.11 eV in r²SCAN with spin–orbit coupling.", "Within 0.3 eV of their top, the valence bands have maxima at the zone-boundary point k = (0, 0.5, 0) (one valley), at the zone-boundary point k = (0.5, 0, −0.5) (one valley, 0.05 eV lower) and at a point near k = (0.32, 0.18, 0.21) (2 valleys, 0.13 eV lower). Here k is in the reciprocal axes of the conventional cell. Valleys with a barrier of under 15 meV between them count as one.", "The values without an axis are for grains of all orientations side by side. In so low a symmetry the axes are the conductivity's principal ones, which are found anew at each doping and temperature. It can conduct under 5% as well along the third as it does at best, so the coefficient there is of little use.", "The highest power factor is sought among the dopings of 10¹⁷ to 10²¹ per cm³ that give the coefficient the carriers' own sign, and leave the Fermi level within 0.5 eV of the gap. At 300, 600 and 900 K it is still rising at one of those limits."]}, "run_times": {"this_property": ["r²SCAN+SOC single point with band energies, 8 runs (12 atoms, 60 k-points): from 6 s (bands at 11 k-points) to 45 s (bands at 102 k-points) on 16 vCPUs, summing to 3.0 min.", "Gaussian-process model of a hybrid's correction to the bands, 3 runs: 2 to 4 s each on 4 vCPUs (Intel Xeon), summing to 10 s.", "HSE06+SOC single point with band energies, 2 runs (12 atoms, 24 k-points, light settings): 68 s (bands at 16 k-points) and 1.9 min (bands at 20 k-points) on 16 vCPUs (Intel Xeon).", "BoltzTraP2, band interpolation and Boltzmann transport (12 atoms, 10 bands, 423 irreducible k-points): 10 s on 4 vCPUs (Intel Xeon).", "BoltzTraP2, band interpolation and search for valleys (12 atoms, 10 bands, 423 irreducible k-points): 5 s on 4 vCPUs (Intel Xeon).", "Together these used 98 vCPU-minutes."]}}